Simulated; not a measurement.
{"property": "binding of a point defect to a dislocation", "host": "SiC", "host_structure": "zinc-blende", "dislocation": "30° Shockley partial", "burgers_vector": "1/6⟨112⟩, 1.78 Å long", "line": "⟨110⟩", "glide_plane": "{111}", "core": "C core", "form": "glide set, with its core atoms paired along the line", "defect": "C vacancy", "series": ["Substitutes for C, and its vacancy, at the 30° Shockley partial (C core) in 3C-SiC, by defect", "C vacancy at the dislocations of 3C-SiC, by dislocation"], "definition": "The defect's energy in the perfect crystal less that at its best place found at the core, each over the same cell without it, so that a positive value means attraction. The defect is defined by the atoms added and removed, and may take any shape. The main value has the Fermi level at the middle of each method's own gap, and on each side the charge that HSE06 makes stable there, among those found. The cores' own bands keep their filling.", "cell": "A periodic cell of 576 atoms, 12.3 Å long along the line, has two straight dislocations of opposite sign, joined by a ribbon of intrinsic stacking fault. Each lies 15 Å from the nearest other, and the cell was strained to cancel its mean stress, except along the line. The two cores are chemically unlike. One dislocation takes the defect.", "method": "Plane-wave PAW DFT in our DFT code, at 0 K, with no vibrations or spin–orbit coupling. Every run has a cutoff of 330 eV (the middle of its fade, and below the program's default for many elements) and Gaussian smearing of 0.01 eV. r²SCAN relaxed the structures, at its own lattice. The values in HSE06 and a dielectric-dependent r²SCAN hybrid (15.3% exact exchange, which is 1/ε∞ in r²SCAN) are single points on those. Each supercell's energy follows our DFT code's search for lower electronic states, magnetic ones included. The reference is a perfect supercell of 576 atoms with the same length along the line. Forces are under 0.02 eV/Å, at the k-point (¼, ¼, ¼). Charged cells have Kumagai and Oba's correction, with r²SCAN's static permittivity (a mean of 9.8), and the two cells are aligned by the potential at the atoms farthest from the cores. A charge counts only where our own test finds its carriers bound to the defect, and not spread through the cell or along a core. A carrier that only a hybrid's own relaxation would trap is missed.", "search": "At the core the learned potential PET-MAD made 62 relaxations, from unlike sites and from random leaps. At each charge of the main search another learned potential relaxed 41 starts. In 72 more in all, a neighbour had filled the vacancy. DFT relaxed 10 structures: the lowest of those and some sites picked for their strain or bonding, and at other charges its own lowest. The perfect crystal was searched likewise, with 6 in DFT.", "known_errors": "This kind of calculation missed its small check against measurements. In Si, r²SCAN binds neutral O 44% and neutral B 90% more strongly than measured, and neutral Au 53% more weakly, though measurements average over sites. A weaker check of sites, mostly against images of nitride alloys, passed with 9 of 10: in eight cases in GaN, AlN and diamond (four from one experiment) r²SCAN puts the solute on the observed side of the core, as its size alone would, and in GaN it picks the dislocation that gathers more Al, but not the one that gathers more Mg. Binding energies in other hosts, and the charge levels, are unchecked. In 15 repeats, a cell with 1.8 times the atoms changed r²SCAN's binding by 0.025 eV (3%) on average, and by up to 0.08 eV (20%) for a charged dopant in GaAs. In 5, a longer line changed it by 0.016 eV (1%) on average. In 29 random cases, two searches from different seeds, one twice as wide and neither with exchanges of atoms, gave main values within 0.05 eV in 25. For a vacancy and an interstitial in SiC they differed by 0.6 and 0.7 eV (19 and 66%). In 6 cases the energy at some charge differed by over 0.1 eV, so the other charges and the levels are less sure. On 67 bindings in 14 semiconductors, r²SCAN in VASP differed by 0.024 eV (2%) on average, and at most by 0.18 eV (43%), for Cu in InP. That leaves out five in which VASP ended in another spin state, and those in which it gave no value. In 58 tests of r²SCAN, PBEsol and RPBE on small cells, these settings gave forces within 0.5% of those at 600 eV with the default cores.", "charge": {"at_the_core": 1, "in_the_perfect_crystal": 2}, "binding_energy_eV": {"r²SCAN": 2.72, "HSE06": 2.37, "dielectric-dependent r²SCAN hybrid": 2.72}, "agreement": "All find attraction. They span 0.35 eV, or 13% of their mean size.", "by_charge": {"+2": {"r²SCAN at the core": "changes the other dislocation's bonds, probably by passing carriers to it", "r²SCAN in the perfect crystal": "4 Si at 2.01–2.02 Å from the defect's middle, 0.0 μB"}, "+1": {"r²SCAN at the core": "3 Si at 1.73–2.06 Å from the defect's middle, 1.0 μB", "r²SCAN in the perfect crystal": "4 Si at 1.93–1.94 Å from the defect's middle, 1.0 μB", "binding_eV": {"r²SCAN": 3.16, "HSE06": 3.01}}, "0": {"r²SCAN at the core": "3 Si at 1.70–2.03 Å from the defect's middle, 0.0 μB", "r²SCAN in the perfect crystal": "4 Si at 1.84–1.86 Å from the defect's middle, 0.0 μB", "binding_eV": {"r²SCAN": 3.78, "HSE06": 3.56}}, "−1": {"r²SCAN at the core": "3 Si at 1.65–2.05 Å from the defect's middle, 1.0 μB, but not stable while the clean core is neutral, so the core itself may hold these carriers", "r²SCAN in the perfect crystal": "leaves electrons in a band"}, "−2": {"r²SCAN at the core": "leaves electrons in a band", "r²SCAN in the perfect crystal": "4 Si at 1.28–1.88 Å from the defect's middle, 0.0 μB, and metastable, as freeing carriers to a band gains 1.27 eV"}}, "charge_levels": {"about": "Transitions between the charges that count, in eV above the perfect crystal's valence edge, so with no shallow, hydrogen-like ones. HSE06 has only the charges that r²SCAN makes stable in or near its gap, at the core or in the crystal. The core's are given only within the window in which the clean core stays neutral, as judged by the clean array's bands and by opening a bond to trap two carriers.", "r²SCAN": {"crystal's_gap": 1.72, "in_the_perfect_crystal": {"+2/+1": 1.31, "+1/0": 1.53}, "window": [0.49, 1.72], "at_the_core": {"+1/0": 0.91}, "binding_eV_with_the_Fermi_level_at_the_window's_ends": [2.34, 3.78]}, "HSE06": {"crystal's_gap": 2.23, "in_the_perfect_crystal": {"+2/+1": 1.75, "+1/0": 1.82}, "window": [0.53, 2.23], "at_the_core": {"+1/0": 1.28}, "binding_eV_with_the_Fermi_level_at_the_window's_ends": [1.79, 3.56]}}, "by_place": {"about": "r²SCAN's binding at each unlike place that it relaxed, with the charge 0 there and in the perfect crystal.", "columns": ["x from the core's middle (Å)", "y", "the clean site's volume (% over the crystal's)", "nearest atoms", "binding (eV)"], "rows": [[-0.2, -0.5, -4.2, "3 Si at 1.70–2.03 Å from the defect's middle", 3.78], [-0.2, -0.5, -3.5, "3 Si at 1.75–2.01 Å from the defect's middle", 3.75], [7.5, 7.2, 0.2, "4 Si at 1.84–1.87 Å from the defect's middle", 0.1, "between the dislocations"]]}, "structures_in_r²SCAN": {"about": "Of the main states. Atoms are given in Å from the middle of the defect, with z along the line, and at the core y normal to {111}. The crystal's nearest neighbours are 1.89 Å apart.", "clean_core": {"period_ang": 6.16, "in_6.16_ang_of_line": {"rings_of_3_4_5_or_7_atoms": {"5": 3}, "atoms_without_their_four_usual_neighbours": {"C bonded to 1 C and 3 Si": 2}}, "shortest_and_longest_bonds_ang": {"Si–C": [1.81, 1.98], "C–C": [1.74, 1.74]}, "least_and_greatest_bond_angle_deg": [89, 128]}, "at_the_core": {"ang_from_the_core's_middle": 0.5, "side": "the extra half-plane's (compressed)", "clean_site's_Voronoi_volume_percent_over_the_crystal's": -4.2, "clean_site's_neighbours": {"C": 1, "Si": 3}, "electron's_potential_energy_at_the_clean_site_over_the_far_atoms'_eV": -0.61, "nearest_atoms": "3 Si at 1.73–2.06 Å from the defect's middle", "ang_off_its_site": 0.01, "host_atoms_that_moved_over_0.3_bonds": 1, "moment_added_to_the_cell_muB": 1.0, "charge_correction_eV": 0.09, "atoms": ["Si -1.53 0.73 -0.35", "Si 0.01 -1.76 -0.68", "Si 1.62 0.74 -1.02", "C 0.00 0.01 2.40", "C 2.49 0.13 0.54", "C 0.87 -2.38 0.83", "C -2.46 0.14 1.16", "Si 1.60 0.78 2.07", "C -1.33 2.61 -0.08", "C -1.75 -2.37 -0.55", "Si -0.01 -1.82 2.42", "C -2.37 0.13 -1.97", "C 1.39 2.60 -1.29", "Si 2.62 -1.75 0.69", "Si -1.58 0.80 2.77", "Si 0.48 3.25 0.19", "Si -2.61 -1.76 1.04", "C 0.86 -2.33 -2.27"]}, "in_the_perfect_crystal": {"nearest_atoms": "4 Si at 2.01–2.02 Å from the defect's middle", "ang_off_its_site": 0.0, "host_atoms_that_moved_over_0.3_bonds": 0, "moment_added_to_the_cell_muB": 0.0, "charge_correction_eV": 0.38, "atoms": ["Si -0.95 0.67 -1.64", "Si -0.95 0.67 1.64", "Si 0.00 -2.02 0.00", "Si 1.90 0.67 0.00", "C 2.65 -0.01 -1.54", "C 0.89 -2.50 1.54", "C 0.89 -2.50 -1.54", "C 2.65 -0.01 1.54", "C -0.88 2.51 -1.53", "C -2.66 -0.01 -1.53", "C -0.88 2.51 1.53", "C -2.66 -0.01 1.53", "C 1.76 2.51 0.00", "C -1.78 -2.50 0.00", "C 0.01 -0.01 -3.07", "C 0.01 -0.01 3.07"]}}, "run_times": ["r²SCAN relaxation of the host alone in the dipole's cell, with a search for lower electronic states, in our DFT code (576 atoms): 290 s on 16 vCPUs (AMD EPYC).", "a search of a defect's sites and shapes, with the learned potential PET-MAD, 2 runs (576 atoms): 171 to 358 s each on 16 vCPUs (AMD EPYC, Intel Xeon).", "r²SCAN relaxation of the defect in the dipole's cell, with a search for lower electronic states, in our DFT code, 10 runs (575 atoms): 19 to 71 s each on one H100.", "relaxations with a learned potential, and not DFT, 19 runs (575 atoms): 3 to 12 s each on one shared H100.", "HSE06 single point of the defect in the dipole's cell, with a search for lower electronic states, in our DFT code, 3 runs (575 atoms): 29 to 33 s each on one H100.", "HSE06 single point of the host alone in the dipole's cell, with a search for lower electronic states, in our DFT code (576 atoms): 27 s on one H200.", "r²SCAN relaxation of carriers that the clean core traps, in the dipole's cell, with a search for lower electronic states, in our DFT code, 2 runs (576 atoms): 24 to 25 s each on one H100.", "HSE06 single point of carriers that the clean core traps, in the dipole's cell, with a search for lower electronic states, in our DFT code (576 atoms): 36 s on one H100.", "dielectric-dependent r²SCAN hybrid single point of the defect in the dipole's cell, with a search for lower electronic states, in our DFT code (575 atoms): 42 s on one H100.", "dielectric-dependent r²SCAN hybrid single point of the host alone in the dipole's cell, with a search for lower electronic states, in our DFT code (576 atoms): 38 s on one H200.", "r²SCAN relaxation of the host alone in the perfect supercell, with a search for lower electronic states, in our DFT code (576 atoms): 245 s on 16 vCPUs (AMD EPYC).", "r²SCAN relaxation of the defect in the perfect supercell, with a search for lower electronic states, in our DFT code, 3 runs (575 atoms): 363 to 1,487 s each on 16 vCPUs (AMD EPYC).", "r²SCAN relaxation of the defect in the perfect supercell, with a search for lower electronic states, in our DFT code, 3 runs (575 atoms): 25 to 50 s each on one H100.", "HSE06 single point of the defect in the perfect supercell, with a search for lower electronic states, in our DFT code, 3 runs (575 atoms): 28 to 29 s each on one H100.", "HSE06 single point of the host alone in the perfect supercell, with a search for lower electronic states, in our DFT code (576 atoms): 29 s on one H200.", "dielectric-dependent r²SCAN hybrid single point of the defect in the perfect supercell, with a search for lower electronic states, in our DFT code (575 atoms): 38 s on one H100.", "dielectric-dependent r²SCAN hybrid single point of the host alone in the perfect supercell, with a search for lower electronic states, in our DFT code (576 atoms): 36 s on one H200."]}